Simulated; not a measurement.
{"formula": "BaSr2Cu2", "space_group": "P4/mbm", "property": "plasma frequency and Fermi velocity", "method": {"name": "r²SCAN", "program": "The DFT code and BoltzTraP2 26.3.1", "known_error": "In our tests on 28 metals, its plasma frequencies missed the measured ones by 13% in the median and were mostly too high, most of all in the magnets Fe and FeSn, at 1.7 and 2.6 times the measured."}, "notes": ["BoltzTraP2 interpolated the bands from 1092 irreducible k-points. The sums over the Fermi surface are at 300 K, without spin–orbit coupling. The plasma frequency is Drude's, unscreened. All electrons are taken to have one mean free path λ, which isn't calculated. Correlations that make electrons heavier are left out."], "structure": {"cell": {"a": 8.318, "c": 4.783}, "sites": [["Ba", "2a", 0, 0, 0], ["Sr", "4h", 0.1638, 0.6638, 0.5], ["Cu", "4g", 0.3974, 0.8974, 0]], "relaxed_in": "r²SCAN", "starting_structure": "a calculated one from the Alexandria database"}, "values": {"plasma_frequency_eV": 2.08, "rms_fermi_velocity_1e5_m_per_s": 3.25, "resistivity_times_mean_free_path_1e-16_ohm_m2": 40.6, "lowest_plasma_frequency_eV": 1.88, "highest_plasma_frequency_eV": 2.44, "resistivity_times_mean_free_path_along_best_axis_1e-16_ohm_m2": 30.0, "resistivity_times_mean_free_path_along_worst_axis_1e-16_ohm_m2": 49.4}, "ground_state": {"method": "r²SCAN", "program": "dft", "energy_above_hull_meV_per_atom": 102, "magnetic_order": "none"}, "notes_on_the_results": {"notes": ["The plasma frequency is 1.88 eV in the ab plane and 2.44 along c, with a root mean square of 2.08. On their own k-mesh, these sums have 0.52 states per eV and atom at the Fermi level.", "The resistivity times λ is 49.4 × 10⁻¹⁶ Ω m² in the ab plane and 30.0 along c, with a harmonic mean of 40.6."]}, "run_times": {"this_property": ["r²SCAN single point with band energies (10 atoms, 128 k-points, bands at 36 k-points): 31 s on 4 vCPUs (Intel Xeon).", "r²SCAN single point with band energies, 8 runs (10 atoms, 128 k-points): from 12 s (bands at 80 k-points) to 42 s (bands at 1,092 k-points) on 16 vCPUs (AMD EPYC), summing to 2.5 min.", "BoltzTraP2, band interpolation and Boltzmann transport, 5 runs (10 atoms, 7 bands): from 2 s (36 irreducible k-points) to 9 s (1,092 irreducible k-points) on 4 vCPUs (AMD EPYC), summing to 20 s.", "Together these used 43 vCPU-minutes."]}}